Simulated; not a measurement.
{"formula": "RhAu2Zn4", "space_group": "I4/mmm", "property": "optical response and colour of a metal", "method": {"name": "r²SCAN", "program": "dft", "known_error": "In our tests on 21 metals, its reflectance near 633 nm missed the measured one by 4 percentage points in the median, but by 19 to 28 in copper, TiN and AuAl₂, and in an earlier test by 38 in VN."}, "notes": ["The spectrum is that of independent particles, without local fields or spin–orbit coupling. The free electrons' damping isn't calculated, but taken as 0.1 eV. The transitions between bands are smeared by 0.1 eV, and their lifetimes, which would smooth peaks and dips, are left out.", "A reflectance is a flat surface's at normal incidence, and the colour is that of its mirror reflection in daylight. They and ε are means over polarisations. The film is free-standing and has that mean ε, and the sunlight is AM1.5G. The sphere is far smaller than the wavelength, and a value for a range is a mean over photon energy.", "r²SCAN puts the filled d bands of Au too high, so any transitions from them begin too low, in a true metal by some tenths of an eV.", "The lowest plasmon is taken as the first energy at which ε₁ rises through zero with an ε₂ under 2, or under 5 if that zero is sharp. The strongest peak of energy loss can lie far higher. Over 8 eV ε₁ often grazes zero, so the plasmon can be many eV wide, and another zero could have counted. Its energy hasn't been tested against measurement."], "values": {"unscreened_plasma_energy_of_free_electrons_eV": 7.12, "least_unscreened_plasma_energy_over_polarisations_eV": 6.81, "polarisation_of_plasmon_and_onset": "none, as they are those of the mean ε", "lowest_plasmon_eV": 12.23, "interband_onset_eV": null, "reflectance_percent": {"450 nm": 56, "550 nm": 68, "633 nm": 80, "650 nm": 81}, "permittivity_at_633_nm": {"ε1": -15, "ε2": 7.8}, "interband_ε2": {"0.5 eV": 94, "0.75 eV": 41, "1 eV": 24, "1.25 eV": 14, "1.5 eV": 11, "2 eV": 6.7, "3 eV": 6.7, "5 eV": 5.4}, "plasmonic_quality_−ε1/ε2_at_633_nm": 1.9, "colour_CIELAB": {"L*": 87, "a*": 5, "b*": 12, "C*": 13}, "sunlight_absorbed_by_an_opaque_piece_percent": 22, "daylight_through_a_10_nm_film_percent": 44, "width_of_hyperbolic_range_eV": 0.0, "absorption_of_a_small_sphere_in_water_um2_per_um3": {"400 to 700 nm": 28, "700 to 1350 nm": 2.2}, "mean_interband_ε2_from_800_to_2500_nm": 30}, "structure": {"cell": {"a": 4.287, "c": 12.209}, "sites": [["Rh", "2a", 0, 0, 0], ["Au", "4e", 0, 0, 0.2429], ["Zn", "8g", 0, 0.5, 0.1095]], "relaxed_in": "r²SCAN", "starting_structure": "a calculated one from the Alexandria database"}, "ground_state": {"method": "r²SCAN", "program": "dft", "energy_above_hull_meV_per_atom": 98, "magnetic_order": "none"}, "notes_on_the_results": {"notes": ["The free electrons' plasma energy is 7.12 eV (7.3 across c and 6.8 along c). The mean ε₁ first rises through zero at 11.43 eV, but with an ε₂ of 2.0 that is too damped to count as a plasmon. With such a loss a zero counts only if its width is under a fifth of its energy, and this one's width is more than that energy. The lowest zero that is sharp, or has little loss, is the plasmon at 12.23 eV.", "Up to 8 eV, the mean ε₂ of the transitions between bands has a local peak of 6.7 at 4.4 eV. It is already over 1 at 0.3 eV, the lowest energy that is looked at, so no onset is given. A clear window, in which it stays under 1 just above the plasmon, is looked for only where the plasmon lies under 5 eV.", "At 633 nm, depending on the polarisation, it reflects 81% across c and 77% along c, a contrast of 3 points by the unrounded values.", "Between 0.5 and 5 eV, a small sphere of it in water absorbs with its most prominent peak at 3.57 eV, where its cross-section for each volume is 65 μm² per μm³ and ε is −1.8 + 5.0i. By 5 eV that cross-section has risen further, to 83. The sphere's plasmon needs ε₁ near −3.5 and a small ε₂.", "From 3.82 eV to 4.13 eV, ε₁ is negative for one polarisation and positive for another, and that is the widest of several such stretches. But to count as hyperbolic it has to be larger in size than ε₂ in both, and no such range is 0.05 eV wide. Within that stretch it comes nearest at 3.92 eV, where ε is −0.22 + 5.8i across c and 0.25 + 6.7i along c."]}, "run_times": {"this_property": ["r²SCAN single point with independent-particle optics (7 atoms, 512 k-points, 95 bands, k·p interpolation between the k-points): 1.7 min on 4 vCPUs (Intel Xeon)."]}}